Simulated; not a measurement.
{"material": "amorphous Tb₂O₃ on GaN", "family": "amorphous insulators on GaN and silicon carbide", "design": {"channel": "GaN", "host": "Tb", "guest": null, "share": 0.5, "nitrogen": 0}, "what": "one cell of amorphous Tb₂O₃", "formula": "Tb38O57", "method": "Quenched from the melt with the learned potential PET-MAD, which also gave the vibrations, and relaxed with its cell in r²SCAN (our DFT code). The gap with vibrations is from one snapshot, so its difference from the gap at rest is noisy. A gap is at Γ. It passes over one filled level for every 20 anions, and up to as many empty ones that are spread over fewer than ten atoms. The optical permittivity is from r²SCAN in VASP.", "check_against_measurements": {"summary": "Barriers for holes were compared with 18 photoemission values from three groups, mostly of simple oxides on GaN. A change of insulator within one group's values was 0.63 eV off, against 1.03 eV for predicting no change, but among the metal oxides alone it was hardly better than predicting no change. Barriers for electrons failed the same check (1.6 eV off, no better than no change), and oxynitrides, the interface's own dipole and the other properties are unchecked.", "properties": {"barrier for holes": {"bar": "missed, with an error in a change of 0.63 eV, where 0.5 was allowed and predicting no change gives 1.03", "least_change_taken_as_resolved": "0.65 eV"}}, "failed": {"barrier for electrons": "an error in a change of 1.63 eV, against a bar of 0.50 and 1.60 for predicting no change"}}, "known_limit": "Against 12 measured cases on GaN and SiC, ten of this method's conduction edges were within about 0.8 eV, as often high as low. MgO's was about 3 eV too low, and that of an oxide of Al and Ti 1.5 eV too high. So a change in the barrier for electrons between insulators was no better than predicting none. Where our DFT code holds a lanthanide's 4f shell in the core, it uses pslibrary's PAW files with an added f projector. That projector was set by agreement with VASP, so a repeat in VASP isn't wholly independent.", "caveats": ["The learned potential treated Tb as Y. DFT has Tb with its 4f shell in the core, so the edges leave out any 4f levels.", "By our own rule, a cell is partly crystallised if its cations' strongest Bragg peak is over half a perfect crystal's. Glassy ones have 0.15 to 0.4 of it, and some lie between.", "The hybrid's gaps of these glasses can miss those of real films by about 2 eV either way. Silica's is 9.9 eV against a measured 8.9 (Afanas'ev and Stesmans, 2000), and MgO's barriers on GaN are 2.3 eV for holes and 0.1 for electrons, against a measured 1.2 and 2.8 (Supardan and colleagues, 2019)."], "quench_ps": 13.8, "partly_crystallised": true, "density_g_cm3": 7.577, "optical_permittivity_zz": 3.799, "gap_ev": {"r2scan": 3.553, "hse06": 4.543, "dielectric_dependent_pbe0": 5.388, "dielectric_dependent_pbe0_with_vibrations": 5.131}, "cations": {"Tb": {"anions_around": 5.842, "median_bond_angstrom": 2.284}}, "largest_force_left_ev_angstrom": 0.026, "structure_from_learned_potential": {"lattice_angstrom": [[11.417, 0.0, 0.0], [0.0, 11.417, 0.0], [0.0, 0.0, 11.417]], "sites_fractional": [["Tb", 0.1804, 0.3962, 0.0853], ["Tb", 0.8994, 0.5184, 0.0969], ["O", 0.6347, 0.0699, 0.1337], ["Tb", 0.3983, 0.506, 0.3341], ["O", 0.2321, 0.0963, 0.4656], ["O", 0.8516, 0.3479, 0.9455], ["O", 0.4022, 0.2025, 0.9455], ["Tb", 0.9017, 0.978, 0.7963], ["O", 0.8222, 0.8914, 0.3881], ["Tb", 0.8085, 0.7112, 0.3161], ["O", 0.7309, 0.5624, 0.2111], ["O", 0.4759, 0.6315, 0.2039], ["Tb", 0.5666, 0.1294, 0.2947], ["O", 0.0969, 0.9737, 0.2172], ["O", 0.9549, 0.1511, 0.4537], ["O", 0.4735, 0.7051, 0.6814], ["O", 0.7631, 0.8504, 0.8718], ["O", 0.0921, 0.3667, 0.4838], ["O", 0.0858, 0.0672, 0.7542], ["Tb", 0.6102, 0.6082, 0.5824], ["Tb", 0.3148, 0.7282, 0.5815], ["O", 0.6325, 0.2333, 0.4409], ["Tb", 0.1818, 0.9036, 0.823], ["O", 0.6303, 0.254, 0.9401], ["Tb", 0.9259, 0.477, 0.5679], ["O", 0.9259, 0.2928, 0.6712], ["Tb", 0.6952, 0.4055, 0.3183], ["O", 0.7824, 0.5916, 0.9456], ["O", 0.4002, 0.1728, 0.6811], ["Tb", 0.769, 0.223, 0.0748], ["Tb", 0.0861, 0.1879, 0.5874], ["Tb", 0.2605, 0.9087, 0.2812], ["Tb", 0.4147, 0.5745, 0.8286], ["Tb", 0.9509, 0.0092, 0.332], ["O", 0.9023, 0.1307, 0.2008], ["O", 0.3532, 0.3452, 0.4547], ["O", 0.5541, 0.9774, 0.6685], ["Tb", 0.4823, 0.3459, 0.0456], ["O", 0.7534, 0.5225, 0.6788], ["O", 0.2444, 0.5955, 0.7118], ["O", 0.2461, 0.7545, 0.9177], ["Tb", 0.9761, 0.3036, 0.3143], ["Tb", 0.7235, 0.9362, 0.0383], ["Tb", 0.7039, 0.4039, 0.8374], ["O", 0.1717, 0.3151, 0.7181], ["O", 0.1276, 0.2327, 0.2039], ["O", 0.652, 0.2675, 0.6948], ["Tb", 0.3371, 0.7023, 0.0775], ["O", 0.5561, 0.9772, 0.412], ["O", 0.3063, 0.515, 0.9829], ["O", 0.0103, 0.8024, 0.8072], ["O", 0.3826, 0.1022, 0.236], ["O", 0.4009, 0.8731, 0.1561], ["Tb", 0.2444, 0.4407, 0.588], ["Tb", 0.5745, 0.8341, 0.7967], ["Tb", 0.8392, 0.6796, 0.7866], ["O", 0.4989, 0.7186, 0.9409], ["O", 0.3619, 0.8427, 0.4314], ["O", 0.3434, 0.3773, 0.2003], ["O", 0.5584, 0.4803, 0.4397], ["O", 0.4558, 0.4639, 0.6744], ["Tb", 0.2489, 0.1836, 0.8335], ["Tb", 0.1212, 0.6273, 0.8545], ["Tb", 0.0058, 0.3591, 0.8364], ["Tb", 0.628, 0.6338, 0.0625], ["Tb", 0.4169, 0.0328, 0.0498], ["O", 0.0538, 0.4986, 0.9747], ["O", 0.8422, 0.3582, 0.1921], ["O", 0.6778, 0.8004, 0.1658], ["O", 0.8771, 0.0569, 0.9726], ["O", 0.9512, 0.6798, 0.1967], ["O", 0.0639, 0.462, 0.223], ["O", 0.6384, 0.7287, 0.4326], ["O", 0.7097, 0.7613, 0.6662], ["Tb", 0.6955, 0.9051, 0.536], ["Tb", 0.0599, 0.1018, 0.0762], ["Tb", 0.2707, 0.2277, 0.3256], ["Tb", 0.5296, 0.8101, 0.2996], ["O", 0.555, 0.9818, 0.9246], ["O", 0.8095, 0.03, 0.6403], ["O", 0.2625, 0.586, 0.4512], ["O", 0.1214, 0.256, 0.9598], ["O", 0.9875, 0.5411, 0.7426], ["O", 0.9375, 0.6234, 0.4428], ["Tb", 0.5516, 0.1382, 0.802], ["Tb", 0.7899, 0.2099, 0.5643], ["O", 0.5571, 0.484, 0.9389], ["Tb", 0.0876, 0.621, 0.3169], ["O", 0.8343, 0.3677, 0.4428], ["Tb", 0.393, 0.0092, 0.5565], ["Tb", 0.5087, 0.3184, 0.5682], ["O", 0.2882, 0.8964, 0.6695], ["O", 0.2209, 0.7272, 0.229], ["O", 0.6, 0.3014, 0.1897], ["O", 0.2334, 0.0253, 0.9651]]}, "structure_after_r2scan": {"lattice_angstrom": [[11.743, 0.123, 0.218], [0.123, 11.779, -0.097], [0.218, -0.097, 11.02]], "sites_fractional": [["Tb", 0.1853, 0.4051, 0.0792], ["Tb", 0.8891, 0.5164, 0.0861], ["O", 0.7346, 0.0595, 0.1996], ["Tb", 0.395, 0.5131, 0.342], ["O", 0.247, 0.087, 0.4465], ["O", 0.8499, 0.3562, 0.9333], ["O", 0.4097, 0.1931, 0.9313], ["Tb", 0.8929, 0.9758, 0.7894], ["O", 0.8234, 0.8855, 0.3947], ["Tb", 0.7952, 0.713, 0.3146], ["O", 0.7199, 0.562, 0.2177], ["O", 0.4576, 0.6481, 0.2151], ["Tb", 0.5867, 0.1266, 0.298], ["O", 0.0842, 0.984, 0.2168], ["O", 0.9452, 0.1396, 0.437], ["O", 0.479, 0.6993, 0.6881], ["O", 0.7626, 0.8469, 0.8756], ["O", 0.0893, 0.3509, 0.4664], ["O", 0.0693, 0.0597, 0.7406], ["Tb", 0.6224, 0.6056, 0.5895], ["Tb", 0.3225, 0.7232, 0.5907], ["O", 0.6292, 0.238, 0.4445], ["Tb", 0.1618, 0.9034, 0.8185], ["O", 0.6377, 0.2431, 0.9415], ["Tb", 0.9193, 0.4696, 0.5639], ["O", 0.9284, 0.2835, 0.6614], ["Tb", 0.6969, 0.4025, 0.3198], ["O", 0.7668, 0.5932, 0.9455], ["O", 0.4164, 0.1716, 0.6719], ["Tb", 0.7872, 0.2251, 0.0668], ["Tb", 0.0792, 0.1769, 0.5715], ["Tb", 0.2305, 0.91, 0.3075], ["Tb", 0.4249, 0.5699, 0.8394], ["Tb", 0.9103, 0.0193, 0.2942], ["O", 0.9368, 0.1663, 0.1738], ["O", 0.3499, 0.3581, 0.468], ["O", 0.5408, 0.9628, 0.6825], ["Tb", 0.4916, 0.3137, 0.0613], ["O", 0.7748, 0.5276, 0.6848], ["O", 0.2716, 0.5795, 0.7183], ["O", 0.2263, 0.7675, 0.9252], ["Tb", 0.982, 0.3051, 0.3024], ["Tb", 0.7189, 0.9372, 0.0456], ["Tb", 0.6897, 0.4061, 0.8359], ["O", 0.1745, 0.2926, 0.6969], ["O", 0.1548, 0.2399, 0.1989], ["O", 0.6534, 0.2657, 0.6954], ["Tb", 0.3195, 0.7166, 0.0845], ["O", 0.5483, 0.9799, 0.4184], ["O", 0.2802, 0.546, 0.9833], ["O", 0.0043, 0.7922, 0.7966], ["O", 0.4214, 0.1465, 0.2022], ["O", 0.3726, 0.8913, 0.1742], ["Tb", 0.2064, 0.4453, 0.5841], ["Tb", 0.5737, 0.828, 0.8093], ["Tb", 0.8388, 0.6865, 0.7919], ["O", 0.4872, 0.7168, 0.9504], ["O", 0.3594, 0.8394, 0.4381], ["O", 0.3479, 0.3906, 0.1992], ["O", 0.5537, 0.4834, 0.4454], ["O", 0.5343, 0.4683, 0.7101], ["Tb", 0.2614, 0.1771, 0.8151], ["Tb", 0.134, 0.6201, 0.8557], ["Tb", 0.0128, 0.353, 0.8268], ["Tb", 0.6133, 0.6288, 0.0745], ["Tb", 0.3968, 0.0313, 0.045], ["O", 0.0473, 0.4943, 0.9638], ["O", 0.8433, 0.3672, 0.1887], ["O", 0.6638, 0.7993, 0.1677], ["O", 0.8614, 0.0542, 0.9642], ["O", 0.9389, 0.6764, 0.1865], ["O", 0.0604, 0.4647, 0.2164], ["O", 0.6277, 0.7356, 0.4375], ["O", 0.7091, 0.759, 0.6715], ["Tb", 0.6878, 0.9017, 0.5384], ["Tb", 0.0864, 0.115, 0.0731], ["Tb", 0.2888, 0.2379, 0.3254], ["Tb", 0.5124, 0.8132, 0.3072], ["O", 0.56, 0.9831, 0.951], ["O", 0.7797, 0.0344, 0.6519], ["O", 0.2519, 0.5907, 0.4546], ["O", 0.1384, 0.2646, 0.9484], ["O", 0.0433, 0.511, 0.7072], ["O", 0.9173, 0.6155, 0.4394], ["Tb", 0.5643, 0.1308, 0.7974], ["Tb", 0.7893, 0.2068, 0.5622], ["O", 0.5454, 0.4724, 0.971], ["Tb", 0.0682, 0.6239, 0.3112], ["O", 0.8328, 0.3586, 0.44], ["Tb", 0.3958, 0.0033, 0.5567], ["Tb", 0.5091, 0.3281, 0.5771], ["O", 0.2836, 0.892, 0.6721], ["O", 0.1966, 0.7404, 0.2407], ["O", 0.6231, 0.2852, 0.1901], ["O", 0.2335, 0.0304, 0.9478]]}, "run_times": ["r²SCAN and HSE06 on the channel's crystal in our DFT code (4 atoms): 11 s on 16 vCPUs (Intel Xeon).", "melt, quench and vibrations of the glass with PET-MAD, 6 runs (95 atoms): 2,027 to 2,539 s each on 4 vCPUs (AMD EPYC).", "r²SCAN relaxation of the glass in our DFT code, 6 runs (95 atoms): 109 to 561 s each on 16 vCPUs (AMD EPYC, Intel Xeon).", "levels of the glass in our DFT code, once with HSE06 and twice with dielectric-dependent PBE0, 6 runs (95 atoms): 208 to 405 s each on 16 vCPUs (AMD EPYC).", "melt and quench of the insulator on the channel with PET-MAD, 10 runs (277 atoms): 827 to 2,164 s each on 16 vCPUs (AMD EPYC, Intel Xeon).", "r²SCAN relaxation of the stack in our DFT code, 10 runs (367 atoms): 367 to 754 s each on 16 vCPUs (AMD EPYC, Intel Xeon)."]}